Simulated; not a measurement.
{"material": "amorphous Ba₀.₆La₀.₄O₁.₂ on InGaAs₂", "family": "amorphous insulators on silicon, germanium and other cubic channels", "design": {"channel": "InGaAs2", "host": "Ba", "guest": "La", "share": 0.4, "nitrogen": 0}, "what": "band alignment of amorphous Ba₀.₆La₀.₄O₁.₂ and InGaAs₂(001), as the mean of 10 stacks", "method": "A stack is periodic, with two abrupt interfaces on InGaAs₂(001), and has no native oxide, interlayer, hydrogen or fixed charge. Both of the channel's faces end in Ga and In. The insulator has just enough extra anions to take the electrons of the faces' cut bonds. The channel is an unstrained, ordered cell of eight atoms, and not a random alloy. The insulator was melted and quenched between the faces by the learned potential PET-MAD, with every mass set to 25 u, under restraints that keep the channel whole, its back bonds free of anions, the anions apart and the film unpolarised. Then r²SCAN relaxed it for up to about eight steps at one k-point, with the channel's inner planes held, and lined up the two sides by the potentials at their atoms. The insulator's edges are medians over 6 cells of the glass alone, which PET-MAD quenched and r²SCAN relaxed. They are from PBE0 with 1/ε∞ of exact exchange, in one snapshot of PET-MAD's zero-point and 300 K vibrations. The channel's edges are HSE06's at r²SCAN's lattice, with the valence edge raised as spin–orbit coupling raises r²SCAN's. The code is our DFT code, but for the channel's lattice and spin–orbit shift and the glass's ε∞, which are VASP's. The optical permittivity is from r²SCAN in VASP.", "check_against_measurements": {"summary": "This method failed its check, against internal photoemission from one group on 12 channels and photoemission from seven groups on silicon. Between channels, a change in the insulator's conduction edge over the channel's valence edge was 0.68 eV off (root mean square), where 0.5 was allowed and predicting no change gives 0.70. A change of insulator was 0.69 eV off for electrons, against 0.64, and 0.87 for holes, against 0.92. Without silica, both were about twice as far off as predicting no change. Against internal photoemission, the conduction edges of insulators other than silica lay 0.5 eV too low on silicon, on average, and 0.5 eV too high on germanium. Barriers for holes were 0.7 eV too high on average, and Al₂O₃'s and HfO₂'s on silicon 0.9 to 2.3 eV too high. Nine of the alloy channels weren't compared, SiGe among them. The channel's gap, which the barrier for electrons subtracts, is unchecked, as are the density, the permittivity and the bonds.", "properties": {}}, "caveats": ["The potential feels no long-range field, and it sets where the ions near the interface end up, and so the interface's dipole. Melting eight pairs again in r²SCAN moved their mean barriers by up to 0.7 eV, and the standard errors leave that out.", "A stack has a gap if r²SCAN gives it over 0.3 eV at its one k-point. The others are averaged in, and the mean is unsound if they are the majority.", "By our own rule, a cell is partly crystallised if its cations' strongest Bragg peak is over half a perfect crystal's. Glassy ones have 0.15 to 0.4 of it, and some lie between.", "The hybrid's gaps of these glasses can miss those of real films by about 2 eV either way. Silica's is 9.9 eV against a measured 8.9 (Afanas'ev and Stesmans, 2000)."], "percent_of_stacks_with_a_gap": 100.0, "channel_gap_ev": 0.52, "values": {"electron_barrier_ev": 1.946, "hole_barrier_ev": 1.646, "insulator_gap_ev": 4.113, "density_g_cm3": 5.154, "optical_permittivity": 3.582}, "standard_errors_of_sampling": {"electron_barrier_ev": 0.149, "hole_barrier_ev": 0.118, "insulator_gap_ev": 0.129, "density_g_cm3": 0.074, "optical_permittivity": 0.052}, "standard_deviation_between_stacks_ev": 0.35, "with_the_glass_edges_from": {"r2scan": {"electron_barrier_ev": 1.473, "hole_barrier_ev": 0.553}, "hse06": {"electron_barrier_ev": 1.652, "hole_barrier_ev": 1.217}, "dielectric_dependent_pbe0_at_rest": {"electron_barrier_ev": 2.066, "hole_barrier_ev": 1.759}}, "partly_crystallised_but_counted_with_the_rest": {"stacks": "0 of 10", "cells_of_the_glass": "0 of 6"}, "definitions": "The barrier for holes is the channel's valence edge less the insulator's, and that for electrons is the insulator's conduction edge less the channel's. By our own rule, the glass's valence edge passes over one filled level for every 20 anions, which in oxides usually puts it 0.2 to 0.7 eV under the highest, and with nitrogen can put it further. Its conduction edge passes over up to as many empty levels that are spread over fewer than ten atoms.", "run_times": ["r²SCAN and HSE06 on the channel's crystal in our DFT code (8 atoms): 279 s on 16 vCPUs (AMD EPYC).", "melt, quench and vibrations of the glass with PET-MAD, 6 runs (88 atoms): 822 to 1,468 s each on 4 vCPUs (AMD EPYC, Intel Xeon).", "r²SCAN relaxation of the glass in our DFT code, 6 runs (88 atoms): 167 to 626 s each on 16 vCPUs (AMD EPYC, Intel Xeon).", "levels of the glass in our DFT code, once with HSE06 and twice with dielectric-dependent PBE0, 6 runs (88 atoms): 311 to 459 s each on 16 vCPUs (AMD EPYC, Intel Xeon).", "melt and quench of the insulator on the channel with PET-MAD, 10 runs (221 atoms): 669 to 2,112 s each on 16 vCPUs (AMD EPYC, Intel Xeon).", "r²SCAN relaxation of the stack in our DFT code, 10 runs (221 atoms): 348 to 689 s each on 16 vCPUs (AMD EPYC, Intel Xeon)."]}